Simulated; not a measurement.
{"formula": "Sc3MgN", "space_group": "C2/m", "property": "electric field gradients and quadrupole couplings", "method": {"name": "r²SCAN", "program": "dft", "known_error": "In our tests on 74 crystals, none a known magnet or with a U, 83 quadrupole couplings lay typically 10% from the measured ones, but small ones can be far off, and in four salts with nearly degenerate d orbitals Fe's Mössbauer splittings were mostly 1.6 to 3 times too large."}, "notes": ["The gradients are for atoms at rest. Vzz is the tensor's principal value of largest size. A coupling is the size of eQVzz/h, for the isotope's tabulated quadrupole moment Q (Stone, IAEA, INDC(NDS)-0833, 2021). A site's number counts its element's sites in the structure's order.", "The gradients are those of the magnetic state, whose order, uneven filling of the orbitals or slight distortion can give a site a gradient or an asymmetry that the structure's symmetry forbids. Where it makes a site's atoms differ, the largest is given. An NQR line leaves out the hyperfine field of that order, which would split it."], "caution": "Some of these results are doubtful; see the notes after them.", "structure": {"cell": {"a": 10.501, "b": 4.507, "c": 8.861, "beta": 114.82}, "sites": [["Sc", "4i", 0.1082, 0, 0.1742], ["Sc", "4i", 0.1305, 0, 0.6918], ["Sc", "4i", 0.36, 0, 0.0621], ["Mg", "4i", 0.3723, 0, 0.5557], ["N", "4i", 0.1216, 0, 0.9289]], "relaxed_in": "r²SCAN", "starting_structure": "a calculated one from the Alexandria database"}, "values": {"sites": {"Sc1": {"Vzz_1e21_V_per_m2": 3.56, "asymmetry": 0.75, "Vzz_axis": "along b", "isotope": "45Sc", "quadrupole_coupling_size_MHz": 18.9, "highest_NQR_line_MHz": 3.82}, "Sc2": {"Vzz_1e21_V_per_m2": -4.02, "asymmetry": 0.0, "Vzz_axis": "along c (towards a neighbouring N)", "isotope": "45Sc", "quadrupole_coupling_size_MHz": 21.4, "highest_NQR_line_MHz": 4.58}, "Sc3": {"Vzz_1e21_V_per_m2": -4.54, "asymmetry": 0.96, "Vzz_axis": "along b (towards a neighbouring N)", "isotope": "45Sc", "quadrupole_coupling_size_MHz": 24.2, "highest_NQR_line_MHz": 4.67}, "Mg": {"Vzz_1e21_V_per_m2": 0.57, "asymmetry": 0.15, "isotope": "25Mg", "quadrupole_coupling_size_MHz": 2.77, "highest_NQR_line_MHz": 0.826}, "N": {"Vzz_1e21_V_per_m2": -0.69, "asymmetry": 0.13, "isotope": "14N", "quadrupole_coupling_size_MHz": 0.339, "highest_NQR_line_MHz": 0.266}}}, "ground_state": {"method": "r²SCAN", "program": "dft", "energy_above_hull_meV_per_atom": 73, "magnetic_order": "ferromagnetic", "kind_of_order_is_decided_in_this_method": false}, "notes_on_the_results": {"notes": ["At Mg and N, a coarser mesh of k-points may change the gradient by up to a quarter, or by 0.04 × 10²¹ V/m² where it is small.", "Where the asymmetry is near 1, Vzz's sign and axis say little.", "The remaining notes are on the crystal's structure and ground state.", "The crystal lies 73 meV per atom above another structure of this formula, one from Alexandria in space group Pm-3m.", "The magnetic order is undecided, since the lowest states are too close to rank with confidence. DFT often gives a metal weak moments that the real one lacks, so this one's may not be real."]}, "run_times": {"this_property": ["r²SCAN single point with electric field gradients, 2 runs (10 atoms, spin-polarised): 70 s (1,080 k-points) and 1.9 min (2,268 k-points) on 16 vCPUs (Intel Xeon)."]}}